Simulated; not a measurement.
{"stack_from_the_bottom_up": "Mo(110) | 4 atomic planes of HfN(001) | Mo(110)", "subject": "The electrical resistance and the adhesion of a thin crystalline layer between two conductors, as at the floor of a via in a chip's wiring.", "series": ["Conductors on both sides of 4 atomic planes of HfN(001) (what changes is the conductor, and with it the match of the lattices)", "Liners between two crystals of Mo(110) (what changes is the liner, which is one sheet, a film of about 1 nm, or a few such films)"], "method": {"structure": "Plane-wave PAW r²SCAN in our DFT code, at 0 K, with a smooth cutoff centred on 510 eV and no spin–orbit coupling. The slab has 110 atoms and 50 Å², with vacuum beyond it and a dipole correction. Its crystals share one plane lattice, at which each bulk was relaxed along the normal. Each lead's outer planes keep that bulk's spacing, and the upper ones move as one block. The rest was relaxed with 16 k-points in the plane and 0.2 eV of Gaussian smearing, without spin.", "search": "The learned potentials PET-MAD-XS and PET-MAD proposed forms, in 360 relaxations and short anneals. Those varied each crystal's translation and twin, and the number of each lead's atoms at its face (by whole formula units), which come from or go to its bulk. 2 of 2 independent searches ended within 0.01 J/m² of PET-MAD's lowest. r²SCAN relaxed 4 forms, and the lowest that kept both leads' crystals whole is given, whose start PET-MAD had put 0.01 J/m² over its own. The faces, their terminations and orientation, and the repeat were chosen, and not searched. The interfaces were kept sharp, so mixing and reaction weren't tried.", "resistance": "Landauer transmission at zero bias between two semi-infinite perfect crystals, from plane-wave PAW DFT in our DFT code, in r²SCAN, PBEsol and LAK (the meta-GGA of Lebeda, Aschebrock and Kümmel), all on one structure. The junction's potential comes from a slab of 180 atoms, with about 15 Å or more of each crystal, k-points that span 38 Å or more, a Gaussian smearing of 0.1 eV and no search for lower electronic states. Each crystal's potential comes from a bulk run of its own. The plane waves fade out smoothly around 510 eV in r²SCAN, 480 eV in PBEsol and 570 eV in LAK. The conductance per area, G, is averaged over the electrons' energies at 300 K, with the atoms at rest, and is summed over 112 inequivalent k-points in r²SCAN, on a fixed mesh of 22×10. With G₁ and G₂ the perfect crystals' ballistic conductances, the specific resistance is 1/G − (1/G₁ + 1/G₂)/2, a formula that takes the arriving electrons' directions to be randomised. 1 fΩ m² is 10⁻¹⁵ Ω m².", "adhesion": "The work of adhesion parts two materials. A bare lead is left with a perfect, pure face, for which any atoms come from or go to its bulk, and a film stays on its other side. The stack has the same layers from both ends, so only its upper side was parted. Each half keeps the stack's plane lattice, and was shaken and relaxed by r²SCAN, with no search for reconstructions. The energies are single points with 32 k-points and 0.15 eV of smearing, extrapolated to none, each with a search for lower electronic states, which tries other magnetic orders in r²SCAN only. PBEsol and RPBE use r²SCAN's structures, scaled evenly to their own mean volume of the two leads."}, "checks_and_errors": {"resistance": "This method missed its lab check. On sharp joins of 27 pairs of elemental metals, the main method differed from the resistances measured in cold, mostly sputtered multilayers by a factor of 1.8 on average, with 16 too high, and several off by over threefold. A magnet counted by a quarter of the sum of its two spins' resistances. Without the 4 pairs that mix most in those samples the mean factor was 1.6. Where two pairs' measurements differ by over 75%, it ordered them rightly 83% of the time. Through a layer of h-BN it was many orders of magnitude under the one measurement, whose transferred sheet may not have been in clean contact. We found no usable measurement for a conducting liner, a residue or a compound's join. As a second code, SIESTA with TBtrans repeated 88 of our smaller junctions in PBEsol, on the same structures and by the same formula. Of those, 53 had a liner or residue, and 81 were drawn at random. It gave no result on 2 more. It hadn't finished 2 more. Our DFT code's whole resistance differed from SIESTA's by a median 1.9%, and by at most 17%.", "adhesion": "Works of adhesion missed our lab check, on 12 similar pairs, nearly all with Cu. Clean cells at 0 K differed from the measurements, most of which were made hot, by 99% of their size on average (10 too high).", "our_tests_of_these_stacks": "In 12 stacks, longer leads with refined k-points moved the resistance by under 4%, but by 9% through graphene. In eight, denser k-points moved the work by under 1%. Relaxing 4 Å more of each lead moved the work by up to 3%, and the resistance by up to 4% in six joins and by 5, 9 and 21% through three crystalline films. In 11 such stacks drawn at random, a search of twice the effort from another seed found a form over 0.01 J/m² lower once, by 0.08 J/m². The match matters more: Mo(001) | TiN(001) | Mo(001) had about three times the resistance and twice the adhesion with Mo[100] along TiN[110], atom for atom, as with their cube axes aligned, at 8:9 cells.", "limits": "The film has no vacancies or grain boundaries, and its atoms are at rest, so it lacks a real film's own resistivity, and its resistance needn't rise with its thickness. A real liner is often amorphous, off its formula or oxidised. A small repeat has no widely spaced misfit dislocations, and fixes the crystals' orientation and strain."}, "layers_in_r²SCAN": {"lower Mo": {"crystal": "bcc", "surface_cells": 7, "principal_strains_in_the_plane_percent": [0.9, 0.5], "strain_along_the_normal_percent": -0.6}, "HfN": {"crystal": "rock salt", "surface_cells": 5, "principal_strains_in_the_plane_percent": [-1.0, -1.7], "height_from_its_lowest_atom_to_its_highest_A": 7.65, "mean_and_largest_distance_of_an_atom_from_its_crystal's_site_A": [0.11, 0.42], "least_angle_between_its_closest_rows_of_metal_atoms_and_those_of_the_crystal_below_deg": 9}, "upper Mo": {"crystal": "bcc", "surface_cells": 7, "principal_strains_in_the_plane_percent": [0.9, 0.5], "strain_along_the_normal_percent": -0.6, "least_angle_between_its_closest_rows_of_metal_atoms_and_those_of_the_crystal_below_deg": 9}, "atoms_added_to_the_lower_and_the_upper_lead's_perfect_face": [0, 0]}, "resistance": {"by_method": {"r²SCAN": {"specific_resistance_fOhm_m2": 3.23, "conductance_per_fOhm_m2": 0.2437, "perfect_crystal's_ballistic_conductance_per_fOhm_m2": 1.14, "percent_of_channels_reflected": 78.7, "change_in_the_resistance_on_every_other_k_point_percent": 2.9}, "PBEsol": {"specific_resistance_fOhm_m2": 2.94, "conductance_per_fOhm_m2": 0.2638, "perfect_crystal's_ballistic_conductance_per_fOhm_m2": 1.18, "percent_of_channels_reflected": 77.7, "change_in_the_resistance_on_every_other_k_point_percent": 2.7}, "LAK": {"specific_resistance_fOhm_m2": 3.47, "conductance_per_fOhm_m2": 0.2282, "perfect_crystal's_ballistic_conductance_per_fOhm_m2": 1.1, "percent_of_channels_reflected": 79.2, "change_in_the_resistance_on_every_other_k_point_percent": 1.3}}, "range_across_methods_as_percent_of_their_mean": 16.4, "what_it_adds_to_a_via_of_10_by_10_nm_in_r²SCAN_ohm": 32.3}, "adhesion": {"HfN | upper Mo": {"work_of_adhesion_J_m2": {"r²SCAN": 2.67, "PBEsol": 2.65, "RPBE": 2.05}, "work_functions_of_the_parted_faces_in_r²SCAN_eV": {"lower half": 2.18, "upper half": 4.48}}}, "with_copper_for_comparison": {"Cu(111) | 4 atomic planes of HfN(001) | Cu(111)": {"specific_resistance_fOhm_m2": {"r²SCAN": 3.19, "PBEsol": 2.85, "LAK": 3.44}, "work_of_adhesion_J_m2": {"r²SCAN": 1.97, "PBEsol": 1.92, "RPBE": 1.28}}}, "bonds_and_charges_in_r²SCAN": {"lower Mo | HfN": {"spacing_of_the_two_first_layers_A": 2.61, "their_ranges_of_heights_A": [0.67, 0.57], "pairs_of_the_two_materials": {"Mo-N": {"shortest_A": 2.35, "within_2.59_A": {"per_nm2": 4.0, "mean_A": 2.38}}, "Mo-Hf": {"shortest_A": 2.64, "within_3.48_A": {"per_nm2": 34.1, "mean_A": 3.1}}}, "atoms_at_the_interface": {"lower Mo": {"Mo": {"atoms": 7, "mean_bader_charge_e": -0.17}}, "HfN": {"Hf": {"atoms": 5, "mean_bader_charge_e": 1.92}, "N": {"atoms": 5, "mean_bader_charge_e": -1.88}}}}, "HfN | upper Mo": {"spacing_of_the_two_first_layers_A": 2.61, "their_ranges_of_heights_A": [0.57, 0.67], "pairs_of_the_two_materials": {"N-Mo": {"shortest_A": 2.35, "within_2.59_A": {"per_nm2": 4.0, "mean_A": 2.38}}, "Hf-Mo": {"shortest_A": 2.64, "within_3.48_A": {"per_nm2": 34.1, "mean_A": 3.1}}}, "atoms_at_the_interface": {"HfN": {"Hf": {"atoms": 5, "mean_bader_charge_e": 1.92}, "N": {"atoms": 5, "mean_bader_charge_e": -1.88}}, "upper Mo": {"Mo": {"atoms": 7, "mean_bader_charge_e": -0.17}}}}, "the leads' deeper relaxed planes": {"lower Mo": {"Mo": {"atoms": 14, "mean_bader_charge_e": 0.02}}, "upper Mo": {"Mo": {"atoms": 14, "mean_bader_charge_e": 0.02}}}, "net_bader_charge_e_per_nm2": {"lower Mo": -2.0, "HfN": 4.0, "upper Mo": -2.0}}, "structure": {"about": "The relaxed slab. Its first 14 atoms and its next 14 are perfect crystal, which the lower and the upper lead continue.", "cell_A": [[4.479, 0.0, 0.0], [-2.2395, 11.1229, 0.0], [0.0, 0.0, 43.0]], "atoms_A": [["Mo", 2.24, 4.767, 8.715], ["Mo", 0.0, 3.178, 8.715], ["Mo", 2.24, 1.589, 8.715], ["Mo", 0.0, 0.0, 8.715], ["Mo", 0.0, 9.534, 8.715], ["Mo", 2.24, 7.945, 8.715], ["Mo", 0.0, 6.356, 8.715], ["Mo", 2.24, 3.178, 6.5], ["Mo", 0.0, 1.589, 6.5], ["Mo", 2.24, 0.0, 6.5], ["Mo", 2.24, 9.534, 6.5], ["Mo", 0.0, 7.945, 6.5], ["Mo", 2.24, 6.356, 6.5], ["Mo", 0.0, 4.767, 6.5], ["Mo", 2.239, 1.847, 34.195], ["Mo", 0.0, 0.258, 34.195], ["Mo", 0.0, 9.791, 34.195], ["Mo", 2.239, 8.202, 34.195], ["Mo", 0.0, 6.613, 34.195], ["Mo", 2.239, 5.024, 34.195], ["Mo", 0.0, 3.436, 34.195], ["Mo", 2.239, 3.436, 36.41], ["Mo", 0.0, 1.847, 36.41], ["Mo", 2.239, 0.258, 36.41], ["Mo", 2.239, 9.791, 36.41], ["Mo", 0.0, 8.202, 36.41], ["Mo", 2.239, 6.613, 36.41], ["Mo", 0.0, 5.024, 36.41], ["Mo", 2.241, 9.628, 15.656], ["Mo", -0.002, 7.829, 15.633], ["Mo", 2.239, 6.188, 15.386], ["Mo", 0.0, 4.667, 15.183], ["Mo", 2.239, 3.188, 14.985], ["Mo", 0.001, 1.699, 15.191], ["Mo", 2.24, 0.183, 15.415], ["Mo", 2.24, 7.954, 13.321], ["Mo", 0.0, 6.387, 13.198], ["Mo", 2.241, 4.822, 13.045], ["Mo", 0.0, 3.178, 12.967], ["Mo", 2.239, 1.531, 13.057], ["Mo", 2.239, 11.098, 13.209], ["Mo", 0.0, 9.526, 13.335], ["Mo", 2.241, 6.396, 10.951], ["Mo", 0.001, 4.794, 10.897], ["Mo", 2.24, 3.177, 10.866], ["Mo", -0.001, 1.56, 10.902], ["Mo", -0.001, 11.085, 10.956], ["Mo", 2.239, 9.519, 11.0], ["Mo", 0.001, 7.963, 10.995], ["Hf", 0.001, 5.392, 17.845], ["Hf", 2.238, 3.153, 17.629], ["Hf", 0.0, 0.907, 17.849], ["Hf", 0.0, 9.811, 17.868], ["Hf", 2.24, 7.596, 17.882], ["N", -0.002, 3.151, 18.202], ["N", 2.24, 0.951, 18.117], ["N", 2.239, 9.813, 18.0], ["N", 0.001, 7.598, 18.029], ["N", 2.241, 5.339, 18.165], ["Hf", -0.001, 3.15, 20.294], ["Hf", 2.239, 0.937, 20.271], ["Hf", 2.239, 9.824, 20.21], ["Hf", -0.001, 7.586, 20.254], ["Hf", 2.239, 5.362, 20.308], ["N", 0.0, 0.927, 20.281], ["N", -0.001, 9.828, 20.218], ["N", 2.238, 7.594, 20.236], ["N", -0.001, 5.363, 20.316], ["N", 2.239, 3.146, 20.405], ["Hf", -0.001, 0.906, 22.641], ["Hf", -0.001, 9.816, 22.618], ["Hf", 2.239, 7.604, 22.605], ["Hf", -0.001, 5.38, 22.659], ["Hf", 2.238, 3.142, 22.703], ["N", 2.238, 9.82, 22.508], ["N", 0.0, 7.603, 22.598], ["N", 2.239, 5.372, 22.677], ["N", -0.001, 3.138, 22.694], ["N", 2.238, 0.916, 22.631], ["Hf", 2.238, 9.812, 25.284], ["Hf", 0.0, 7.574, 25.067], ["Hf", 2.24, 5.37, 25.03], ["Hf", 0.0, 3.155, 25.045], ["Hf", 2.241, 0.935, 25.064], ["N", 2.24, 7.627, 24.748], ["N", 0.0, 5.368, 24.885], ["N", 2.24, 3.153, 24.913], ["N", 0.001, 0.892, 24.794], ["N", -0.001, 9.815, 24.711], ["Mo", 0.0, 8.304, 27.728], ["Mo", 2.24, 6.782, 27.524], ["Mo", 0.002, 5.139, 27.279], ["Mo", 2.238, 3.34, 27.257], ["Mo", -0.001, 1.664, 27.5], ["Mo", 2.238, 0.148, 27.723], ["Mo", 2.239, 9.783, 27.928], ["Mo", 0.0, 9.792, 29.945], ["Mo", 2.239, 8.148, 29.866], ["Mo", 0.0, 6.583, 29.713], ["Mo", 2.24, 5.016, 29.59], ["Mo", 0.0, 3.443, 29.577], ["Mo", 2.24, 1.872, 29.704], ["Mo", 0.001, 0.316, 29.856], ["Mo", 2.24, 0.286, 32.01], ["Mo", 2.239, 9.792, 32.045], ["Mo", -0.001, 8.175, 32.014], ["Mo", 2.238, 6.574, 31.96], ["Mo", -0.001, 5.007, 31.915], ["Mo", 2.24, 3.45, 31.911], ["Mo", 0.001, 1.885, 31.956]]}, "run_times": ["r²SCAN relaxation of a bulk crystal, in our DFT code (1 atoms): 5 s on 8 vCPUs (AMD EPYC).", "r²SCAN relaxation of a bulk crystal, in our DFT code (2 atoms): 9 s on 16 vCPUs (AMD EPYC 9755).", "r²SCAN relaxation of the bulk crystals on their common plane lattice, in our DFT code (2 atoms): 51 s on 16 vCPUs (Intel Xeon 6975P-C).", "search for the stack's forms with the learned potentials PET-MAD-XS and PET-MAD, 2 runs (110 atoms): 503 to 969 s each on 16 vCPUs (AMD EPYC).", "r²SCAN relaxation of the stack, in our DFT code, 4 runs (109 to 110 atoms): 1,040 to 3,201 s each on 16 vCPUs (AMD EPYC, Intel Xeon).", "r²SCAN single point of a strained bulk crystal, in our DFT code (1 atoms): 55 s on 16 vCPUs (Intel Xeon).", "r²SCAN single point, in our DFT code (110 atoms): 3,190 s on 32 vCPUs (Intel Xeon).", "r²SCAN relaxation of one of the parted halves, in our DFT code, 2 runs (35 to 75 atoms): 85 to 594 s each on 16 vCPUs (Intel Xeon).", "r²SCAN single point, in our DFT code, in which at least one calculation stopped for want of memory: 610 s on 16 vCPUs (Intel Xeon).", "r²SCAN single point, in our DFT code (75 atoms): 61 s on one H100.", "PBEsol relaxation of a bulk crystal, in our DFT code (1 atoms): 5 s on 8 vCPUs (AMD EPYC).", "PBEsol single point, in our DFT code, in which at least one calculation stopped for want of memory: 359 s on 16 vCPUs (AMD EPYC 9755).", "PBEsol single point, in our DFT code (75 atoms): 31 s on one H100.", "RPBE relaxation of a bulk crystal, in our DFT code (1 atoms): 5 s on 8 vCPUs (AMD EPYC).", "RPBE single point, in our DFT code, in which at least one calculation stopped for want of memory: 166 s on 16 vCPUs (AMD EPYC).", "RPBE single point, in our DFT code (75 atoms): 34 s on one H100.", "r²SCAN single point, in our DFT code (35 atoms): 1,497 s on 16 vCPUs (Intel Xeon).", "PBEsol single point, in our DFT code (35 atoms): 814 s on 16 vCPUs (Intel Xeon).", "RPBE single point, in our DFT code (35 atoms): 335 s on 16 vCPUs (AMD EPYC).", "PBEsol single point, in our DFT code (110 atoms): 793 s on 32 vCPUs (Intel Xeon).", "RPBE single point, in our DFT code (110 atoms): 1,063 s on 32 vCPUs (AMD EPYC).", "r²SCAN transmission in our DFT code (180 atoms): 94 s on one H100.", "PBEsol transmission in our DFT code (180 atoms): 1,650 s on 32 vCPUs (Intel Xeon).", "LAK transmission in our DFT code (180 atoms): 113 s on one H100."]}